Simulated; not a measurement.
{"formula": "MnGa4", "space_group": "Im-3m", "property": "relaxed structure and ground state", "method": {"name": "vdW-DF3-opt2", "program": "VASP 6.6.1", "in_general": "The crystal is relaxed with density functional theory in VASP, a plane-wave PAW code, using vdW-DF3-opt2, a nonlocal van der Waals functional, with spin. DFT starts from a learned potential's guess (PET-MAD or PET-OMat) where that lies near the starting structure, and from the starting structure too where the guess goes far. A few collinear magnetic orders are tried wherever a moment survives, and the relaxation keeps the starting symmetry unless such an order lowers it. All this is at 0 K, for perfectly ordered crystals, without zero-point energy, spin–orbit coupling or a Hubbard U. VASP gives the energies, forces and stresses, and our own optimiser moves the atoms and the cell, with the stress corrected for the finite cutoff.", "caveats": ["This functional's exchange is a GGA's, which makes a magnetic insulator's gap far too narrow, or closes it. In our test rev-vdW-DF2 gave NiCl₂ 1.0 eV, where HSE06 gave 4.2."]}, "notes": ["This functional's exchange is a GGA's, which makes a magnetic insulator's gap far too narrow, or closes it. In our test rev-vdW-DF2 gave NiCl₂ 1.0 eV, where HSE06 gave 4.2."], "structure": {"cell": {"a": 5.568}, "sites": [["Mn", "2a", 0, 0, 0], ["Ga", "8c", 0.25, 0.25, 0.25]], "relaxed_in": "vdW-DF3-opt2", "starting_structure": "a calculated one from the Materials Project", "before_relaxation": {"space_group": "Im-3m", "cell": {"a": 5.544}, "sites": [["Mn", "2a", 0, 0, 0], ["Ga", "8c", 0.25, 0.25, 0.25]]}}, "values": {"volume_Å3_per_atom": 17.26, "density_g_per_cm3": 6.42, "formation_energy_eV_per_atom": -0.182, "band_gap_eV": 0.0, "magnetic_order": "antiferromagnetic", "net_spin_moment_μB_per_formula_unit": 0.0, "largest_atomic_spin_moment_μB": 1.13}, "notes_on_the_results": {"notes": ["Relaxed MnGa₄: space group Im-3m, 5 atoms in the primitive cell, 17.26 Å³ per atom, 6.42 g/cm³", "Neighbours: Mn has 8 Ga at 2.41 Å [cube]. Ga has 2 Mn at 2.41 Å (180° apart) and 6 Ga at 2.78 Å.", "Formation energy: −0.182 eV per atom, from antiferromagnetic fcc Mn (space group Fm-3m, not its usual form) and α-Ga (space group Cmce).", "Magnetism: antiferromagnetic, with no net moment. Spins are opposed in all of the Mn–Mn pairs at 4.82 Å and in none at 5.57 Å. The spins form alternating (100) layers, 2.8 Å apart. The moments within atomic spheres, whose radii are about 0.4 of each atom's shortest bond and so grow with it, are Mn ±1.13 μB.", "This is the lowest state found from eight collinear starts. On the structure relaxed from parallel spins, rougher runs with fewer k-points give the states these energies in meV per Mn, by the share of Mn–Mn pairs that are opposed: this order (all at 4.81 Å), −43; parallel (0.5 μB on Mn), 0; half at 4.81 Å (0.3 μB on Mn), +19.8; no moments, +31. With each relaxed and with the full k-points, this state lies 43 meV per Mn below parallel spins.", "Band gap (vdW-DF3-opt2): none, so it is a metal. The density of states at the Fermi level, averaged over about 0.1 eV, is 0.30 per eV per atom."]}, "run_times": {"this_calculation": ["VASP, vdW-DF3-opt2 single point, 13 runs: from 25 s (5 atoms, 7×7×7 k-mesh, light settings) to 3.0 min (10 atoms, 128 k-points, spin-polarised, light settings) on 16 vCPUs, summing to 16 min.", "VASP, vdW-DF3-opt2 single point (20 atoms, 4×4×4 k-mesh, spin-polarised, light settings): 3.1 min on 32 vCPUs (AMD EPYC).", "The learned potential PET-OMat, finite-difference Hessian to precondition DFT's relaxation, 3 runs: from 8 s (5 atoms) to 14 s (10 atoms) on 4 vCPUs (Intel Xeon), summing to 31 s.", "VASP, vdW-DF3-opt2 relaxation, 3 runs (spin-polarised): from 80 s (5 atoms, 6×6×6 k-mesh, 3 steps) to 6.0 min (10 atoms, 5×5×5 k-mesh, 5 steps) on 16 vCPUs (AMD EPYC), summing to 8.8 min.", "VASP, vdW-DF3-opt2 single point with band energies (10 atoms, 256 k-points, bands at 48 k-points, spin-polarised): 2.4 min on 16 vCPUs (Intel Xeon).", "Together these used 8.8 vCPU-hours."]}}